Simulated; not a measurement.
{"formula": "WO3", "space_group": "Pbcm", "property": "Seebeck coefficient against doping and temperature", "of": {"carriers": "holes"}, "method": {"name": "Boltzmann equation at a constant relaxation time, on r²SCAN's bands with spin–orbit coupling", "program": "The DFT code and BoltzTraP2 26.3.1", "known_error": "In our only tests with gaps over 1 eV in r²SCAN, on three oxides and TiCoSb, whose gaps reach 2.2 eV, it fell short of all 14 measured coefficients, typically by a third."}, "notes": ["Each mass is that of one parabolic band with as many holes and the same conductivity or Seebeck coefficient.", "While one sign of carrier conducts, the coefficient depends on how the relaxation time changes with energy, and not on its length. The second set of values has scattering in proportion to the density of states, which in doped crystals missed measurements by more, nearly always falling short, and sometimes had the wrong sign.", "Doping only moves the Fermi level in the static crystal's bands, which is crude at 10²¹ per cm³. Phonon drag and polarons are left out, and whether the crystal can be so doped or so heated isn't calculated.", "The remaining notes are on the crystal's structure and ground state.", "The gap in r²SCAN is typically 20 to 30% too narrow, by our tests."], "caution": "Some of these results are doubtful; see the notes after them.", "values": {"net_doping_per_cm3": [1e+18, 1e+19, 1e+20, 1e+21], "seebeck_coefficient_microvolt_per_K": {"300 K": [666, 467, 270, 95], "600 K": [748, 549, 352, 168], "900 K": [799, 601, 404, 213]}, "seebeck_coefficient_with_scattering_by_density_of_states_microvolt_per_K": {"300 K": [651, 452, 254, 56], "600 K": [707, 509, 310, 119], "900 K": [743, 552, 354, 163]}, "seebeck_coefficient_by_axis_microvolt_per_K": {"a": {"300 K": [1022, 823, 619, 309], "600 K": [939, 740, 537, 300], "900 K": [926, 728, 528, 313]}, "b": {"300 K": [661, 462, 264, 78], "600 K": [728, 530, 332, 144], "900 K": [778, 580, 382, 193]}, "c": {"300 K": [667, 468, 271, 97], "600 K": [746, 548, 350, 163], "900 K": [785, 588, 390, 194]}}, "conductivity_over_relaxation_time_1e18_per_ohm_m_s": {"300 K": [0.018, 0.18, 1.8, 17], "600 K": [0.017, 0.17, 1.7, 16], "900 K": [0.016, 0.16, 1.6, 15]}, "conductivity_over_relaxation_time_by_axis_1e18_per_ohm_m_s": {"a": {"300 K": [0.00035, 0.0036, 0.041, 1.9], "600 K": [0.003, 0.03, 0.32, 5.1], "900 K": [0.0059, 0.06, 0.61, 7.5]}, "b": {"300 K": [0.032, 0.32, 3.1, 28], "600 K": [0.027, 0.27, 2.7, 24], "900 K": [0.023, 0.23, 2.3, 21]}, "c": {"300 K": [0.021, 0.21, 2.1, 21], "600 K": [0.02, 0.2, 2.0, 20], "900 K": [0.019, 0.19, 1.8, 18]}}, "undoped_seebeck_coefficient_microvolt_per_K": {"900 K": -573}, "undoped_seebeck_coefficient_with_scattering_by_density_of_states_microvolt_per_K": {"900 K": -884}, "undoped_seebeck_coefficient_by_axis_microvolt_per_K": {"a": {"900 K": 83}, "b": {"900 K": -460}, "c": {"900 K": -715}}, "undoped_conductivity_over_relaxation_time_1e18_per_ohm_m_s": {"900 K": 0.00081}, "undoped_conductivity_over_relaxation_time_by_axis_1e18_per_ohm_m_s": {"a": {"900 K": 0.00013}, "b": {"900 K": 0.00095}, "c": {"900 K": 0.0014}}, "undoped_carriers_of_each_sign_per_cm3": {"900 K": 1.1e+16}, "fermi_level_below_the_valence_band_top_eV": {"300 K": [-0.14, -0.08, -0.02, 0.08], "600 K": [-0.33, -0.21, -0.09, 0.06], "900 K": [-0.54, -0.36, -0.18, 0.02]}, "conductivity_mass_in_electron_masses": {"300 K": [1.6, 1.6, 1.6, 1.7], "600 K": [1.7, 1.7, 1.7, 1.7], "900 K": [1.8, 1.8, 1.8, 1.8]}, "seebeck_mass_in_electron_masses": {"300 K": [3.8, 3.8, 3.7, 3.4], "600 K": [3.6, 3.6, 3.6, 3.6], "900 K": [3.6, 3.6, 3.6, 3.6]}, "highest_power_factor_over_relaxation_time_1e10_W_per_m_K2_s": {"300 K": 17, "600 K": 46, "900 K": 70}, "doping_at_that_power_factor_per_cm3": {"300 K": 4e+20, "600 K": 1e+21, "900 K": 1e+21}, "seebeck_coefficient_at_that_power_factor_microvolt_per_K": {"300 K": 161, "600 K": 168, "900 K": 213}, "gap_of_these_bands_eV": 1.61}, "structure": {"cell": {"a": 3.907, "b": 7.673, "c": 7.45}, "sites": [["W", "4d", 0.0608, 0.0298, 0.25], ["O", "4a", 0, 0, 0], ["O", "4d", 0.0076, 0.2598, 0.25], ["O", "4d", 0.4906, 0.5132, 0.25]], "relaxed_in": "r²SCAN", "starting_structure": "a calculated one from the Materials Project"}, "ground_state": {"method": "r²SCAN", "program": "dft", "energy_above_hull_meV_per_atom": 0, "magnetic_order": "none"}, "notes_on_the_results": {"notes": ["The bands have a gap of 1.61 eV, against a gap of 1.70 eV without spin–orbit coupling.", "Within 0.3 eV of their top, the valence bands have maxima at the zone-boundary point k = (0.5, 0, 0) (one valley), at the zone-boundary point k = (0.5, 0, 0) (one valley, 0.12 eV lower), at the zone-boundary point k = (0.5, 0, 0) (one valley, 0.13 eV lower), at the zone-boundary point k = (0.5, 0, 0) (one valley, 0.26 eV lower) and further off at other points. Here k is in the reciprocal axes of the conventional cell. Valleys with a barrier of under 15 meV between them count as one. Where two bands cross, the interpolation can make the crossing look like a valley.", "The sums count the calculated bands' states within 1.2 eV of the band edges, with BoltzTraP2's limit on the Fermi function's argument (fd._FD_XMAX) set to 60. For the second set, our script finds the mean squared velocity at each energy in bins of 0.005 meV, on up to eight randomly shifted k-meshes.", "BoltzTraP2 interpolated the bands from 278 k-points that symmetry leaves distinct, and misses further points near the edges by about 1 meV. As a check, the sums were repeated with those further points in the interpolation, with other random shifts. That changes the given tables of Seebeck coefficients and conductivities by 2% or less, with a coefficient's size taken as at least 86 μV/K and at most 500.", "The undoped values hang on the gap, and the coefficient above all on the assumption that electrons and holes have the same relaxation time. At 900 K they hold only for a perfect crystal, since a real one's defects can outnumber so few carriers. At 300 and 600 K so few carriers cross the gap that they aren't given.", "The values without an axis are for grains of all orientations side by side. It can conduct under 5% as well along a as it does at best, so the coefficient there is of little use.", "The highest power factor is sought among the dopings of 10¹⁷ to 10²¹ per cm³ that give the coefficient the carriers' own sign, and leave the Fermi level within 0.5 eV of the gap. At 600 and 900 K it is still rising at one of those limits."]}, "run_times": {"this_property": ["r²SCAN+SOC single point with band energies, 3 runs (16 atoms, 54 k-points): from 20 s (bands at 45 k-points) to 34 s (bands at 141 k-points) on 16 vCPUs (AMD EPYC), summing to 83 s.", "BoltzTraP2, band interpolation and Boltzmann transport, 2 runs (16 atoms, 17 bands): 19 s (278 irreducible k-points) and 27 s (302 irreducible k-points) on 4 vCPUs (AMD EPYC).", "BoltzTraP2, band interpolation and search for valleys (16 atoms, 17 bands, 278 irreducible k-points): 3 s on 4 vCPUs (AMD EPYC).", "Together these used 25 vCPU-minutes."]}}